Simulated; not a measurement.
{"formula": "AlCrS3", "space_group": "Cmc2_1", "property": "infrared spectrum", "method": {"name": "r²SCAN+rVV10, from the harmonic vibrations at Γ and the Born charges, with those charges from Berry phases, and with the electronic permittivity in PBEsol+U (U = 2.8 eV on Cr)", "program": "dft", "known_error": "In our tests of r²SCAN on 200 measured infrared and Raman lines of 41 crystals, half of the frequencies were within 1.6% and nine in ten within 7%, soft ones worst, but no intensity was compared with a measurement; none of those tests was on a magnet."}, "notes": ["By symmetry, the optical modes are 5A2, seen in Raman spectra alone; and 9A1 + 4B1 + 9B2, seen in both Raman and infrared spectra.", "Only a few kinds of bond are examined in naming a mode's motion, so it may also stretch others.", "The lines are at their harmonic, transverse frequencies. Stability away from Γ wasn't calculated. Intensities are areas, averaged over directions and for a mole of the formula as it's written. A relative one has the largest as 100, and is null where symmetry forbids the line. Brackets give the direction of the field that is absorbed. Only the main shares of the kinetic energy are given.", "The remaining notes are on the crystal's structure and ground state.", "Without a U, the gap in r²SCAN+rVV10 of a compound with moments on an open d shell can be several times too narrow.", "r²SCAN+rVV10 can choose the wrong magnetic order, or give one to a crystal that really has none."], "caution": "Some of these results are doubtful; see the notes after them.", "values": {"infrared_active_lines": 22, "strongest_line_cm-1": 508, "its_intensity_km_per_mol": 537, "total_intensity_km_per_mol": 1760, "highest_polar_longitudinal_frequency_cm-1": 543, "lines": [{"frequency_cm-1": 83, "symmetry": "A2", "relative_intensity": null, "raman_active": true, "kinetic_energy": "S 51%, Al 25%, Cr 24%"}, {"frequency_cm-1": 85, "symmetry": "B2 (∥ b)", "relative_intensity": 0, "raman_active": true, "kinetic_energy": "S 58%, Al 24%, Cr 18%"}, {"frequency_cm-1": 106, "symmetry": "A1 (∥ c)", "relative_intensity": 0, "raman_active": true, "kinetic_energy": "S 63%, Al 35%"}, {"frequency_cm-1": 148, "symmetry": "A1 (∥ c)", "relative_intensity": 0, "raman_active": true, "kinetic_energy": "S 62%, Cr 36%"}, {"frequency_cm-1": 154, "symmetry": "B1 (∥ a)", "relative_intensity": 2, "raman_active": true, "kinetic_energy": "S 48%, Al 34%, Cr 18%"}, {"frequency_cm-1": 158, "symmetry": "A2", "relative_intensity": null, "raman_active": true, "kinetic_energy": "S 42%, Cr 34%, Al 25%"}, {"frequency_cm-1": 160, "symmetry": "B2 (∥ b)", "relative_intensity": 2, "raman_active": true, "kinetic_energy": "S 52%, Al 27%, Cr 21%"}, {"frequency_cm-1": 207, "symmetry": "A1 (∥ c)", "relative_intensity": 1, "raman_active": true, "kinetic_energy": "S 54%, Cr 32%"}, {"frequency_cm-1": 215, "symmetry": "B2 (∥ b)", "relative_intensity": 0, "raman_active": true, "kinetic_energy": "S 85%"}, {"frequency_cm-1": 240, "symmetry": "A1 (∥ c)", "relative_intensity": 7, "raman_active": true, "kinetic_energy": "S 67%, Cr 27%"}, {"frequency_cm-1": 251, "symmetry": "A2", "relative_intensity": null, "raman_active": true, "kinetic_energy": "S 100%"}, {"frequency_cm-1": 251, "symmetry": "B1 (∥ a)", "relative_intensity": 0, "raman_active": true, "kinetic_energy": "S 99%"}, {"frequency_cm-1": 278, "symmetry": "B2 (∥ b)", "relative_intensity": 4, "raman_active": true, "kinetic_energy": "Cr 54%, S 46%"}, {"frequency_cm-1": 299, "symmetry": "A1 (∥ c)", "relative_intensity": 14, "raman_active": true, "kinetic_energy": "S 62%, Cr 34%"}, {"frequency_cm-1": 304, "symmetry": "B2 (∥ b)", "relative_intensity": 2, "raman_active": true, "kinetic_energy": "S 62%, Cr 33%"}, {"frequency_cm-1": 313, "symmetry": "A2", "relative_intensity": null, "raman_active": true, "kinetic_energy": "S 58%, Cr 42%"}, {"frequency_cm-1": 315, "symmetry": "A1 (∥ c)", "relative_intensity": 42, "raman_active": true, "kinetic_energy": "S 70%, Cr 21%"}, {"frequency_cm-1": 326, "symmetry": "B2 (∥ b)", "relative_intensity": 0, "raman_active": true, "kinetic_energy": "S 76%"}, {"frequency_cm-1": 329, "symmetry": "B1 (∥ a)", "relative_intensity": 53, "raman_active": true, "kinetic_energy": "Cr 51%, S 49%"}, {"frequency_cm-1": 369, "symmetry": "A1 (∥ c)", "relative_intensity": 3, "raman_active": true, "kinetic_energy": "S 81%"}, {"frequency_cm-1": 375, "symmetry": "B2 (∥ b)", "relative_intensity": 3, "raman_active": true, "kinetic_energy": "S 79%, Cr 16%"}, {"frequency_cm-1": 428, "symmetry": "B2 (∥ b)", "relative_intensity": 28, "raman_active": true, "kinetic_energy": "S 50%, Al 45%", "motion": "stretches Al–S"}, {"frequency_cm-1": 436, "symmetry": "A1 (∥ c)", "relative_intensity": 0, "raman_active": true, "kinetic_energy": "Al 51%, S 45%", "motion": "stretches Al–S"}, {"frequency_cm-1": 445, "symmetry": "B1 (∥ a)", "relative_intensity": 64, "raman_active": true, "kinetic_energy": "Al 50%, S 50%", "motion": "stretches Al–S"}, {"frequency_cm-1": 445, "symmetry": "A2", "relative_intensity": null, "raman_active": true, "kinetic_energy": "Al 50%, S 50%", "motion": "stretches Al–S"}, {"frequency_cm-1": 507, "symmetry": "B2 (∥ b)", "relative_intensity": 0, "raman_active": true, "kinetic_energy": "Al 63%, S 37%", "motion": "stretches Al–S"}, {"frequency_cm-1": 508, "symmetry": "A1 (∥ c)", "relative_intensity": 100, "raman_active": true, "kinetic_energy": "Al 60%, S 40%", "motion": "stretches Al–S"}]}, "structure": {"cell": {"a": 3.596, "b": 18.402, "c": 5.832}, "sites": [["Al", "4a", 0, 0.1182, 0], ["Cr", "4a", 0, 0.3282, 0.0683], ["S", "4a", 0, 0.1111, 0.3778], ["S", "4a", 0, 0.2253, 0.8021], ["S", "4a", 0, 0.4324, 0.3334]], "relaxed_in": "r²SCAN+rVV10", "starting_structure": "a calculated one from the Alexandria database"}, "ground_state": {"method": "r²SCAN+rVV10", "program": "dft", "energy_above_hull_meV_per_atom": 13, "magnetic_order": "ferromagnetic"}, "notes_on_the_results": {"notes": ["Those differ slightly, which adds to the error of any difference between the runs, and can by itself fail a check.", "HSE06 gave no electronic permittivity. The response to a field didn't converge with the k-points of our usual mesh, and no finer one was run. So PBEsol stood in for HSE06, with a U of 2.8 eV on Cr. In our tests PBEsol+U's value was 8 to 34% above HSE06's in seven magnets, and 81% in one with a narrow gap, so it doesn't compare well with another crystal's in HSE06.", "The Born charges, as means over directions and each element's atoms, are 2.50 for Al, 2.09 for Cr and −1.53 for S. A line's dipole needn't follow from the mean Born charges, since their principal values run from 1.48 to 3.47 for Al, from 1.17 to 2.64 for Cr and from −2.43 to −0.50 for S.", "The remaining notes are on the crystal's structure and ground state.", "The crystal lies 13 meV per atom above another structure of this formula, one built by analogy with a form of GaCrSe₃, in space group Pnma."]}, "run_times": {"this_property": ["r²SCAN+rVV10 finite-difference Γ-point phonons with their ground state (10 atoms, 135 k-points, spin-polarised): 2.5 min on 16 vCPUs (Intel Xeon).", "r²SCAN+rVV10 single point with Berry-phase polarisation, 21 runs (10 atoms, 320 k-points, spin-polarised): 8 to 50 s each on 16 vCPUs, summing to 6.5 min.", "HSE06 single point (10 atoms, 20 k-points, spin-polarised): 12 s on 16 vCPUs (Intel Xeon).", "HSE06 DFPT permittivity and Born charges with their ground state (10 atoms, 20 k-points, spin-polarised): 11 min on 16 vCPUs (Intel Xeon).", "PBEsol+U single point, 2 runs (10 atoms, spin-polarised): 13 s (60 k-points) and 34 s (240 k-points) on 4 vCPUs.", "PBEsol+U single point with band energies (10 atoms, 240 k-points, bands at 135 k-points, spin-polarised): 24 s on 16 vCPUs (Intel Xeon).", "PBEsol+U single point with band energies (10 atoms, 240 k-points, bands at 22 k-points, spin-polarised): 34 s on 4 vCPUs (Intel Xeon).", "PBEsol+U DFPT permittivity and Born charges with their ground state (10 atoms, 20 k-points, spin-polarised): 34 s on 4 vCPUs (AMD EPYC).", "PBEsol+U DFPT permittivity and Born charges with their ground state (10 atoms, 120 k-points, further k-points of its own for the field's response, spin-polarised): 29 s on 16 vCPUs (Intel Xeon).", "Together these used 5.8 vCPU-hours."]}}